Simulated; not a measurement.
{"formula": "LaMgZn2Si2", "space_group": "P-3m1", "property": "plasma frequency and Fermi velocity", "method": {"name": "r²SCAN", "program": "The DFT code and BoltzTraP2 26.3.1", "known_error": "In our tests on 28 metals, its plasma frequencies missed the measured ones by 13% in the median and were mostly too high, most of all in the magnets Fe and FeSn, at 1.7 and 2.6 times the measured."}, "notes": ["BoltzTraP2 interpolated the bands from 211 irreducible k-points. The sums over the Fermi surface are at 300 K, without spin–orbit coupling. The plasma frequency is Drude's, unscreened. All electrons are taken to have one mean free path λ, which isn't calculated. Correlations that make electrons heavier are left out."], "values": {"plasma_frequency_eV": 5.09, "rms_fermi_velocity_1e5_m_per_s": 8.1, "resistivity_times_mean_free_path_1e-16_ohm_m2": 16.1, "lowest_plasma_frequency_eV": 3.46, "highest_plasma_frequency_eV": 5.73, "resistivity_times_mean_free_path_along_best_axis_1e-16_ohm_m2": 12.9, "resistivity_times_mean_free_path_along_worst_axis_1e-16_ohm_m2": 31.6}, "structure": {"cell": {"a": 4.306, "c": 7.138}, "sites": [["La", "1a", 0, 0, 0], ["Mg", "1b", 0, 0, 0.5], ["Zn", "2d", "1/3", "2/3", 0.316], ["Si", "2d", "1/3", "2/3", 0.7212]], "relaxed_in": "r²SCAN", "starting_structure": "a calculated one from the Alexandria database"}, "ground_state": {"method": "r²SCAN", "program": "dft", "energy_above_hull_meV_per_atom": 67, "magnetic_order": "none"}, "notes_on_the_results": {"notes": ["The plasma frequency is 5.73 eV in the ab plane and 3.46 along c, with a root mean square of 5.09. On their own k-mesh, these sums have 0.29 states per eV and atom at the Fermi level.", "The resistivity times λ is 12.9 × 10⁻¹⁶ Ω m² in the ab plane and 31.6 along c, with a harmonic mean of 16.1."]}, "run_times": {"this_property": ["r²SCAN single point with band energies, 2 runs (6 atoms, 450 k-points): 12 s (bands at 94 k-points) and 17 s (bands at 211 k-points) on 4 vCPUs (AMD EPYC).", "r²SCAN single point with band energies (6 atoms, 450 k-points, bands at 320 k-points): 10 s on 16 vCPUs (AMD EPYC).", "BoltzTraP2, band interpolation and Boltzmann transport, 2 runs (6 atoms, 6 bands): 10 s (211 irreducible k-points) and 15 s (94 irreducible k-points) on 4 vCPUs (AMD EPYC).", "Together these used 6.3 vCPU-minutes."]}}